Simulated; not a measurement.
{"formula": "La2Co3Ru", "space_group": "Cm", "property": "plasma frequency and Fermi velocity", "method": {"name": "r²SCAN", "program": "The DFT code and BoltzTraP2 26.3.1", "known_error": "In our tests on 28 metals, its plasma frequencies missed the measured ones by 13% in the median and were mostly too high, most of all in the magnets Fe and FeSn, at 1.7 and 2.6 times the measured."}, "notes": ["BoltzTraP2 interpolated the bands from 2008 irreducible k-points. The sums over the Fermi surface are at 300 K, without spin–orbit coupling. The plasma frequency is Drude's, unscreened. All electrons are taken to have one mean free path λ, which isn't calculated. Correlations that make electrons heavier are left out.", "These are the figures of the magnetic order that is given, and can change much with that order.", "The remaining notes are on the crystal's structure and ground state.", "The crystal's structure is within 0.1 Å of space group C2/m.", "r²SCAN puts the magnetic metals Cr, Fe and Co too low in energy beside many of their compounds, so one that has been made can seem unstable, most of all where that element is among its competing phases.", "r²SCAN can give a metal moments that are too large, or that the real one lacks, and can choose the wrong order."], "caution": "The crystal's structure or ground state is in some doubt; see the notes after the results.", "structure": {"cell": {"a": 9.09, "b": 5.011, "c": 5.389, "beta": 120.39}, "sites": [["La", "2a", 0, 0, 0], ["La", "2a", 0.2459, 0, 0.7177], ["Co", "2a", 0.6167, 0, 0.8445], ["Co", "4b", 0.3728, 0.2513, 0.3566], ["Ru", "2a", 0.623, 0, 0.3516]], "relaxed_in": "r²SCAN", "starting_structure": "a guess, made by putting other elements into a known structure and scaling its cell"}, "values": {"plasma_frequency_eV": 1.78, "rms_fermi_velocity_1e5_m_per_s": 1.69, "resistivity_times_mean_free_path_1e-16_ohm_m2": 29.4, "lowest_plasma_frequency_eV": 1.53, "highest_plasma_frequency_eV": 1.95, "resistivity_times_mean_free_path_along_best_axis_1e-16_ohm_m2": 26.5, "resistivity_times_mean_free_path_along_worst_axis_1e-16_ohm_m2": 35.7}, "ground_state": {"method": "r²SCAN", "program": "dft", "energy_above_hull_meV_per_atom": 151, "magnetic_order": "antiferromagnetic"}, "notes_on_the_results": {"notes": ["The plasma frequency is 1.95 eV along b, 1.84 at 17° from a and 1.53 at 17° from the normal to the ab plane, with a root mean square of 1.78. On their own k-mesh, these sums have 0.76 states per eV and atom at the Fermi level.", "The resistivity times λ is 26.5 × 10⁻¹⁶ Ω m² along b, 27.5 at 9° from [10−1] and 35.7 at 23° from [101], with a harmonic mean of 29.4.", "The remaining notes are on the crystal's structure and ground state.", "The crystal's relaxation began in space group R-3m with 6 atoms in the primitive cell, and didn't keep that symmetry.", "Against the structure on which the magnetic orders were first compared, the lowest one's relaxation strains the crystal by up to 7.9% and shifts atoms by up to 0.07 Å."]}, "run_times": {"this_property": ["r²SCAN single point with band energies, 12 runs (12 atoms, 512 k-points, spin-polarised): from 60 s (bands at 115 k-points) to 2.2 min (bands at 320 k-points) on 16 vCPUs (AMD EPYC), summing to 23 min.", "BoltzTraP2, band interpolation and Boltzmann transport, 4 runs (12 atoms, 18 bands): from 7 s (115 irreducible k-points) to 26 s (2,008 irreducible k-points) on 4 vCPUs (AMD EPYC), summing to 50 s.", "Together these used 6.1 vCPU-hours."]}}